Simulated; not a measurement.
{"formula": "Ti7Bi2", "space_group": "P-62m", "property": "Bader charges", "method": {"name": "r²SCAN, with Bader's analysis of the density", "program": "our DFT code", "known_error": "In our tests on over 100 crystals, our DFT code's and VASP's mean charges of an element differed by 0.01 e in the median, and by about 0.3 e at most, in perchlorates, where our DFT code's match a calculation with all the electrons."}, "notes": ["Sites are numbered by element in the order of the structure's list, and are given only where an element's atoms differ by 0.05 e or more.", "A range is over the atoms of one site, which the magnetic order or its distortion makes unlike.", "A Bader charge is not an oxidation state: in a salt it's usually smaller, and in an alloy it also counts how the atoms share the space.", "Our own script averages the atoms' charges, and gives any maximum of the density on a bond between two like atoms of a non-metal or metalloid to those atoms.", "Electrons between the atoms, as in an electride, count as an atom's unless the density has a maximum there.", "The values leave out spin–orbit coupling."], "caution": "The crystal's structure or ground state is in some doubt; see the notes after the results.", "structure": {"cell": {"a": 7.382, "c": 3.693}, "sites": [["Ti", "1a", 0, 0, 0], ["Ti", "3f", 0.384, 0, 0], ["Ti", "3g", 0.7621, 0, 0.5], ["Bi", "2d", "1/3", "2/3", 0.5]], "relaxed_in": "r²SCAN", "starting_structure": "a calculated one from the Open Quantum Materials Database"}, "values": {"mean_charges_e": {"Ti": 0.47, "Bi": -1.65}, "charges_of_unlike_sites_e": {"Ti1": -1.11, "Ti2": 0.85, "Ti3": {"from": 0.59, "to": 0.66}}, "mean_basin_volumes_Å3": {"Ti": 15.7, "Bi": 32.3}}, "ground_state": {"method": "r²SCAN", "program": "our DFT code", "energy_above_hull_meV_per_atom": 90, "magnetic_order": "ferrimagnetic", "kind_of_order_is_decided_in_this_method": false}, "notes_on_the_results": {"notes": ["The remaining notes are on the crystal's structure and ground state.", "DFT often gives a metal weak moments that the real one lacks, so this one's may not be real.", "In its magnetic order, a distortion shifts atoms by up to 0.02 Å, which is averaged out in the structure that is given."]}, "run_times": {"this_property": ["Our DFT code, r²SCAN single point with Bader charges (9 atoms, 540 k-points, spin-polarised): 72 s on 16 vCPUs (AMD EPYC)."]}}